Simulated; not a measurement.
{"formula": "Bi14MoO24", "space_group": "P1", "property": "orbital make-up of the electronic states", "method": {"name": "r²SCAN, with Löwdin's projections of the states", "program": "our DFT code", "known_error": "In our tests on 61 crystals, our DFT code and VASP agreed within 0.05 eV on a centre and 1 point on a share nine times in ten, but another choice of orbitals often changes a share by 10 to 60% of itself, and typically moves a centre by 0.1 eV, or by 0.3 for an early metal's d and 0.7 for a metal's p."}, "notes": ["Our DFT code projects the states on free atoms' orbitals, made orthogonal by Löwdin's method, and our own script averages over energy, so counts and shares are approximate.", "A shell's centre is the mean energy of the middle 80% of its filled states, over all its element's atoms, and its marks are the means around their 10% and 90% points. Its count includes its share of the bonds, so a formally empty shell has one too.", "What a shell has below the lowest energy that is counted, as in the 2s bands of N, O and F, is left out, so its count can be short.", "Energies are from the valence-band top, and states are counted down to −12 eV, or −17 for Bi 6s. A shell may have gaps between its marks, so its centre is a mean and needn't be a level. Weight in a distant band can pull a mark far out, and the centre too.", "The shares of the highest filled and the lowest empty state are means over any states that are degenerate with them. Those within 0.3 eV can differ, since a flatter band nearby can outweigh that state.", "The rest of the states lies in shells that aren't named, such as most elements' outer s, or in no orbital, as between the atoms. Most metals' empty p shells aren't projected on, so their neighbours' counts and shares take in part of that weight.", "These states are calculated without spin–orbit coupling, which would split Bi 6p.", "The remaining notes are on the crystal's structure and ground state.", "With spin–orbit coupling a gap in r²SCAN is usually too narrow, so it needn't be nearer the real one than the gap without."], "caution": "The crystal's structure or ground state is in some doubt; see the notes after the results.", "structure": {"cell": {"a": 8.767, "b": 8.793, "c": 10.585, "alpha": 65.77, "beta": 65.8, "gamma": 89.85}, "sites": [["Bi", "1a", 0, 0, 0], ["Bi", "1a", 0.0249, 0.4947, 0.6617], ["Bi", "1a", 0.1157, 0.9342, 0.3539], ["Bi", "1a", 0.1979, 0.4081, 0.9973], ["Bi", "1a", 0.25, 0.8349, 0.6611], ["Bi", "1a", 0.3368, 0.339, 0.3229], ["Bi", "1a", 0.4061, 0.8055, 0.0034], ["Bi", "1a", 0.5345, 0.7504, 0.318], ["Bi", "1a", 0.5992, 0.2128, -0.0007], ["Bi", "1a", 0.6788, 0.7156, 0.6681], ["Bi", "1a", 0.745, 0.1459, 0.3212], ["Bi", "1a", 0.8145, 0.6225, 0.9784], ["Bi", "1a", 0.9042, 0.0591, 0.6675], ["Bi", "1a", 0.942, 0.5545, 0.3175], ["Mo", "1a", 0.4839, 0.3031, 0.6315], ["O", "1a", 0.0099, 0.8743, 0.8229], ["O", "1a", 0.0727, 0.5807, 0.816], ["O", "1a", 0.0896, 0.399, 0.4183], ["O", "1a", 0.1386, 0.7688, 0.1698], ["O", "1a", 0.1646, 0.0316, 0.5088], ["O", "1a", 0.226, 0.7328, 0.5081], ["O", "1a", 0.2713, 0.209, 0.6973], ["O", "1a", 0.2882, 0.2733, 0.1709], ["O", "1a", 0.3545, 0.6484, 0.9067], ["O", "1a", 0.4717, 0.9462, 0.1619], ["O", "1a", 0.4674, 0.6065, 0.1565], ["O", "1a", 0.4873, 0.4663, 0.6887], ["O", "1a", 0.581, 0.3951, 0.4268], ["O", "1a", 0.5886, 0.9032, 0.4164], ["O", "1a", 0.5984, 0.1497, 0.7002], ["O", "1a", 0.645, 0.2733, 0.1527], ["O", "1a", 0.711, 0.8171, 0.8247], ["O", "1a", 0.769, 0.516, 0.8177], ["O", "1a", 0.7994, 0.7841, 0.1472], ["O", "1a", 0.8468, 0.1549, 0.9057], ["O", "1a", 0.8663, 0.9766, 0.5079], ["O", "1a", 0.9229, 0.6742, 0.5084], ["O", "1a", 0.9603, 0.0917, 0.1755], ["O", "1a", 0.9832, 0.4619, 0.1449]], "relaxed_in": "r²SCAN", "starting_structure": "a calculated one from the Materials Project"}, "values": {"filled_shells": {"Bi 6s": {"electrons_per_atom": 1.7, "centre_eV": -8.0, "lower_mark_eV": -9.9, "upper_mark_eV": -0.8}, "Bi 6p": {"electrons_per_atom": 1.4, "centre_eV": -3.21, "lower_mark_eV": -4.8, "upper_mark_eV": -0.8}, "Mo 4d": {"electrons_per_atom": 3.5, "centre_eV": -4.58, "lower_mark_eV": -5.0, "upper_mark_eV": -3.3}, "O 2p": {"electrons_per_atom": 5.0, "centre_eV": -2.35, "lower_mark_eV": -5.4, "upper_mark_eV": -0.6}}, "shares_within_0.3_eV_of_the_valence_band_top_percent": {"O 2p": 71, "Bi 6s": 15, "Bi 6p": 11, "the rest": 2}, "shares_within_0.3_eV_of_the_conduction_band_bottom_percent": {"Bi 6p": 48, "O 2p": 18, "Mo 4d": 15, "Bi 6s": 3, "the rest": 16}, "shares_of_the_highest_filled_state_percent": {"O 2p": 70, "Bi 6s": 16, "Bi 6p": 11, "Mo 4d": 1, "the rest": 2}, "shares_of_the_lowest_empty_state_percent": {"Bi 6p": 66, "O 2p": 10, "Bi 6s": 2, "Mo 4d": 2, "the rest": 20}}, "ground_state": {"method": "r²SCAN", "program": "our DFT code", "energy_above_hull_meV_per_atom": 0, "magnetic_order": "none"}, "notes_on_the_results": {"notes": ["The remaining notes are on the crystal's structure and ground state.", "The ground state's band edges weren't searched for again with spin–orbit coupling, so its gap with that may be too wide.", "Without spin–orbit coupling, a wide gap in r²SCAN of an oxide of Bi is typically within about 10% of the measured edge of absorption."]}, "run_times": {"this_property": ["Our DFT code, r²SCAN single point with density of states (39 atoms, 48 k-points, 7×7×7 k-mesh for the density of states): 9.2 min on 16 vCPUs (AMD EPYC)."]}}